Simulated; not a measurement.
{"formula": "BaWO4", "space_group": "I4_1/a", "property": "the elastic constants, and the bulk, shear and Young's moduli, in a hybrid", "method": {"name": "small strains in a hybrid, starting from the crystal as relaxed in PBE0", "program": "dft", "run_in": "PBE0", "as_run": ["The DFT code strained the relaxed crystal in PBE0. Its stresses are corrected for a coarse k-mesh by runs of r²SCAN."], "in_general": "The crystal is strained slightly along each independent direction, in the hybrid that relaxed it and its own magnetic order. Each cell's atoms are relaxed on a coarse k-mesh, and r²SCAN's change of stress on a fine one corrects for that, except in a magnetic or correlated insulator, or where a strain nearly closes r²SCAN's gap. The moduli are Hill's means at 0 K. The DFT code relaxes the crystal and each strained cell's atoms, and gives the stresses. Our own scripts combine them and fit the constants."}, "notes": ["The DFT code strained the relaxed crystal in PBE0. Its stresses are corrected for a coarse k-mesh by runs of r²SCAN."], "structure": {"origin_choice": 2, "cell": {"a": 5.654, "c": 12.707}, "sites": [["Ba", "4a", 0, 0.25, 0.125], ["W", "4b", 0, 0.25, 0.625], ["O", "16f", 0.1233, 0.0203, 0.703]], "relaxed_in": "PBE0", "starting_structure": "a calculated one from the Materials Project"}, "values": {"bulk_modulus_in_GPa": 60, "shear_modulus_in_GPa": 26, "Young's_modulus_in_GPa": 68}, "notes_on_the_results": {"notes": ["Elastic constants in GPa (atoms relaxed under strains of about 1%, x along a and y in the plane of a and b): C₁₁ = 95.5, C₁₂ = 51.4, C₁₃ = 41.0, C₃₃ = 82.6, C₄₄ = 27.6, C₆₆ = 33.2, C₁₆ = −10.0.", "A polycrystal, by Hill's mean: bulk modulus 59.6 GPa, shear modulus 25.9 GPa, Young's modulus 67.9 GPa, Poisson's ratio 0.31.", "Held at the hybrid's lattice and not its own, and with its atoms relaxed, r²SCAN gives a bulk modulus of 61.7 GPa and a shear modulus of 25.9 GPa."]}, "run_times": {"this_calculation": ["r²SCAN relaxation in a fixed cell for the elastic constants, 5 runs (12 atoms, 5×5×5 k-mesh): from 10 s (5 steps) to 27 s (6 steps) on 16 vCPUs (AMD EPYC), summing to 99 s.", "PBE0 relaxation in a fixed cell for the elastic constants, 4 runs (12 atoms, 16 k-points): from 43 s (3 steps) to 86 s (4 steps) on 16 vCPUs (AMD EPYC), summing to 4.4 min.", "r²SCAN single point for the elastic constants, 8 runs (12 atoms): from 3 s (16 k-points) to 10 s (5×5×5 k-mesh) on 4 vCPUs, summing to 48 s.", "Together these used 1.7 vCPU-hours."]}}